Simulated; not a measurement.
{"formula": "V3O7", "space_group": "P1", "property": "relaxed structure and formation energy", "method": {"name": "r²SCAN+U+rVV10 (U = 1 eV on V)", "program": "dft", "known_error": "On oxides and halides with a U in our tests, it missed measured formation enthalpies by 0.03 eV per atom and volumes by 2% on average. Its competing phases and elements may have used any of our builds. Put on one zero, their energies agreed within 0.13 meV per atom in nine of ten, but about one magnetic run in fifty ended in another state."}, "notes": ["A learned potential took the relaxation's first steps, and DFT finished it. No distortion of lower symmetry was looked for, except any that an order of spins or orbitals brings, so the crystal may be unstable against one.", "The hull is built from a list of measured and predicted phases of these elements, in the same method. Most of those were relaxed by a learned potential and then loosely by DFT, which in a few left the potential's cell as it was.", "The energies of the metals with a U, and of O₂, F₂ and Cl₂, each have a shift that is fitted to measured formation enthalpies.", "A label such as V1 counts that element's sites, in the structure's order.", "The formation energy is relative to V's fitted energy and O₂'s fitted energy.", "In our tests on six oxides and oxyhalides of Ti or V with one d electron, the gap in r²SCAN with a U was 0.1 to 0.7 eV too narrow in three, but about 0.8 too wide in the three whose measured gaps are only 0.1 to 0.2 eV.", "r²SCAN+U+rVV10 can choose the wrong magnetic order, or give one to a crystal that really has none.", "A U can give moments to a compound with one d electron that really has none, as it does the metal SrVO₃, and VO₂, whose ions really pair."], "caution": "Some of these results are doubtful; see the notes after them.", "values": {"formation_energy_eV_per_atom": -2.207, "energy_above_hull_meV_per_atom": 125, "band_gap_eV": 0.62, "gap_is_direct": false, "least_direct_gap_eV": 0.68, "density_g_per_cm3": 3.14, "volume_Å3_per_atom": 14.01, "magnetic_order": "ferrimagnetic", "kind_of_order_is_decided_in_this_method": true, "net_moment_μB_per_formula_unit": 0.33, "dimensions_of_bonding": 1, "is_polar": true, "nearest_neighbours_Å": {"V–O": 1.55}, "neighbours": {"V1, V2, V3, V10, V11 and V12": "5 O (1 at 1.56 to 1.57 and 4 at 1.92 to 2.02 Å)", "V4, V5, V6, V7, V8, V9, V13, V14, V15, V16, V17 and V18": "5 O (1 at 1.55 to 1.56 and 4 at 1.83 to 1.99 Å)", "O1, O3, O5, O6, O8, O9, O11, O13, O15, O16, O19, O20, O22, O24, O26, O27, O29, O30, O32, O34, O35, O37, O40 and O42": "3 V at 1.83 to 2.02 Å", "O2, O4, O7, O10, O12, O14, O17, O18, O21, O23, O25, O28, O31, O33, O36, O38, O39 and O41": "1 V at 1.55 to 1.57 Å"}, "shortest_distances_of_other_pairs_Å": {"V–V": 2.91}, "lowest_mixture_of_other_formulas": [{"formula": "V2O5", "space_group": "P4/n", "share_of_atoms": 0.7, "formation_energy_eV_per_atom": -2.272, "structure_is_from": "our own calculations"}, {"formula": "VO2", "space_group": "P2_1/c", "share_of_atoms": 0.3, "formation_energy_eV_per_atom": -2.473, "structure_is_from": "our own calculations"}], "energy_above_that_mixture_meV_per_atom": 125}, "measured": ["Measured on V3O7 (C2/c): density 3.58 g/cm³.", "Measured on V3O7 (C2/c): density 3.61 g/cm³.", "Measured on V3O7 (C2/c): formation enthalpy -2327.9 kJ/mol (298 K)."], "structure": {"cell": {"a": 9.545, "b": 10.013, "c": 10.137, "alpha": 61.38, "beta": 84.43, "gamma": 81.53}, "sites": [["V", "1a", 0, 0, 0], ["V", "1a", 0.0229, 0.5105, 0.5143], ["V", "1a", 0.0804, 0.4747, 0.0275], ["V", "1a", 0.1378, 0.8082, 0.3682], ["V", "1a", 0.1885, 0.8518, 0.8483], ["V", "1a", 0.2206, 0.3231, 0.3216], ["V", "1a", 0.2942, 0.9831, 0.0899], ["V", "1a", 0.3294, 0.4324, 0.5072], ["V", "1a", 0.3699, 0.5608, 0.9536], ["V", "1a", 0.4926, 0.7602, 0.4196], ["V", "1a", 0.5346, 0.8977, 0.8425], ["V", "1a", 0.5735, 0.3231, 0.2737], ["V", "1a", 0.6444, 0.994, 0.045], ["V", "1a", 0.6755, 0.4633, 0.5141], ["V", "1a", 0.7234, 0.5147, 0.9905], ["V", "1a", 0.7856, 0.8335, 0.3327], ["V", "1a", 0.8417, 0.8066, 0.8585], ["V", "1a", 0.8645, 0.3295, 0.3529], ["O", "1a", 0.0326, 0.3948, 0.243], ["O", "1a", 0.0676, 0.3559, 0.972], ["O", "1a", 0.0977, 0.9608, 0.1769], ["O", "1a", 0.1108, 0.8813, 0.4745], ["O", "1a", 0.1563, 0.3641, 0.4782], ["O", "1a", 0.1753, 0.652, 0.8896], ["O", "1a", 0.1868, 0.9599, 0.676], ["O", "1a", 0.2039, 0.5991, 0.4896], ["O", "1a", 0.2042, 0.9755, 0.9376], ["O", "1a", 0.2435, 0.1474, 0.3779], ["O", "1a", 0.2715, 0.4188, 0.1157], ["O", "1a", 0.3094, 0.1455, 0.0682], ["O", "1a", 0.3281, 0.8306, 0.2849], ["O", "1a", 0.3606, 0.3064, 0.6723], ["O", "1a", 0.38, 0.765, 0.9008], ["O", "1a", 0.3903, 0.3806, 0.3547], ["O", "1a", 0.4218, 0.5147, 0.8283], ["O", "1a", 0.435, 0.8064, 0.5441], ["O", "1a", 0.4711, 0.9401, 0.0113], ["O", "1a", 0.4835, 0.5479, 0.463], ["O", "1a", 0.4993, 0.0225, 0.6772], ["O", "1a", 0.5331, 0.4926, 0.0715], ["O", "1a", 0.5507, 0.1605, 0.2992], ["O", "1a", 0.5981, 0.8973, 0.2471], ["O", "1a", 0.6197, 0.1696, 0.99], ["O", "1a", 0.6657, 0.3443, 0.4237], ["O", "1a", 0.6659, 0.7208, 0.8728], ["O", "1a", 0.6744, 0.3543, 0.6864], ["O", "1a", 0.6948, 0.666, 0.473], ["O", "1a", 0.7135, 0.9532, 0.885], ["O", "1a", 0.7464, 0.4423, 0.8837], ["O", "1a", 0.7721, 0.3582, 0.1851], ["O", "1a", 0.794, 0.9518, 0.3895], ["O", "1a", 0.8295, 0.919, 0.1256], ["O", "1a", 0.8677, 0.4563, 0.4395], ["O", "1a", 0.8853, 0.8517, 0.6915], ["O", "1a", 0.8933, 0.5984, 0.9853], ["O", "1a", 0.9144, 0.1592, 0.4647], ["O", "1a", 0.9377, 0.1663, 0.8882], ["O", "1a", 0.9681, 0.725, 0.3726], ["O", "1a", 0.9721, 0.4694, 0.679], ["O", "1a", 0.9956, 0.8572, 0.9214]], "relaxed_in": "r²SCAN+U+rVV10 (U = 1 eV on V)", "before_relaxation": {"source": "a calculated one from the Alexandria database", "space_group": "P31c", "cell": {"a": 10.9, "c": 9.766}, "sites": [["V", "6c", 0.1181, 0.3079, 0], ["V", "6c", 0.1195, 0.7978, 0.2985], ["V", "6c", 0.156, 0.3161, 0.6494], ["O", "6c", 0.0332, 0.7461, 0.1052], ["O", "6c", 0.0353, 0.2859, 0.1864], ["O", "6c", 0.0763, 0.2568, 0.4666], ["O", "6c", 0.0831, 0.8249, 0.8341], ["O", "6c", 0.1609, 0.6794, 0.3353], ["O", "6c", 0.1616, 0.469, 0.9708], ["O", "6c", 0.2386, 0.4848, 0.6516]]}}, "notes_on_the_results": {"notes": ["The crystal's relaxation moved far from the starting structure.", "The crystal's relaxation began in space group P31c with 60 atoms in the primitive cell, and didn't keep that symmetry.", "Through its 5 O, each V shares edges with 2 V, and corners with 4 V (V–O–V 119 to 153°).", "The strongest bonds, judged by their lengths, form chains, and the shortest contact between those is O–O at 2.70 Å.", "Another structure of this formula, one from the Materials Project in space group C2/c, lies 118 meV per atom below the crystal. That structure has a formation energy of −2.325 eV per atom and 12.0 Å³ per atom, and is listed with 60 atoms in its primitive cell. On its own mesh of k-points, that structure's gap is 0.8 eV in r²SCAN+U+rVV10 (a full calculation may find another magnetic order, and a gap that differs by about 1 eV). The Materials Project or the COD lists a sample in that space group.", "The V₂O₅ in the mixture lies 12 meV per atom below a measured form, which is in space group Pmmn (COD 2020756).", "Occupations of the d shells' natural orbitals, out of 1 for each spin, with U = 1 eV on V: V16, 0.40, 0.36, 0.34, 0.33, 0.18 in both spins; V17, 0.41, 0.36, 0.34, 0.32, 0.18 in both spins; V18, majority 0.41, 0.36, 0.34, 0.33, 0.18 and minority 0.40, 0.35, 0.33, 0.32, 0.17; V8, majority 0.41, 0.36, 0.34, 0.33, 0.19 and minority 0.40, 0.36, 0.33, 0.32, 0.16. Other sites are left out.", "The electrons with a U may settle in several states, and this is the lowest that a search found in this cell.", "The band gap runs from the top of the valence bands at the zone-boundary point k = (0, 0.5, 0) in the majority spin to the bottom of the conduction bands at Γ in the other. The least direct gap within one spin lies at the zone-boundary point k = (0, 0.5, 0). Here k is in the reciprocal axes of the conventional cell."]}, "run_times": {"relaxation_and_ground_state": ["The learned potential PET-OMat, first guess at the structure, which DFT may not use (60 atoms): 19 s on 4 vCPUs (AMD EPYC).", "r²SCAN+U+rVV10 single point, 85 runs: from 26 s (60 atoms, 8 k-points, spin-polarised, light settings) to 6.5 min (120 atoms, 12 k-points, spin-polarised, light settings) on 16 vCPUs, summing to 2.7 h.", "r²SCAN+U+rVV10 search for the lowest filling of the orbitals (60 atoms, 3 k-points, spin-polarised, light settings): 22 min on 4 vCPUs (Intel Xeon).", "r²SCAN+U+rVV10 search for the lowest filling of the orbitals, 3 runs (60 atoms, 4 k-points, spin-polarised, light settings): 71 s to 3.6 min each on 16 vCPUs (Intel Xeon), summing to 7.8 min.", "r²SCAN+U+rVV10 relaxation, 20 runs: from 71 s (60 atoms, 4×4×4 k-mesh, 2 steps) to 24 min (120 atoms, 24 k-points, spin-polarised, 13 steps) on 16 vCPUs, summing to 2.7 h.", "r²SCAN+U+rVV10 relaxation (120 atoms, 32 k-points, spin-polarised, 6 steps): 12 min on 32 vCPUs (Intel Xeon).", "r²SCAN+U+rVV10 single point with band energies, 2 runs (60 atoms, 4×4×4 k-mesh, spin-polarised): 6.1 min (bands at 31 k-points) and 21 min (bands at 125 k-points) on 16 vCPUs (Intel Xeon).", "Together these used 103 vCPU-hours."]}}